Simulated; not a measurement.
{"formula": "Cs2KTiF6", "space_group": "Immm", "property": "effective masses", "method": {"name": "r²SCAN+U without spin–orbit coupling or phonons, as the bare bands' conductivity masses, averaged over each edge's carriers at 300 K", "program": "The DFT code and BoltzTraP2 26.3.1"}, "notes": ["A carrier's mass is the harmonic mean over directions.", "The distance to the next band is the least at one k-point, among the states within 0.1 eV of the edge.", "A density-of-states mass is that of one band with both spins which would hold as many carriers.", "The moments are held in their order, which a real crystal may have lost at 300 K. Another order, even of nearly the same energy, can halve or double a heavy mass.", "Values are capped at 50 mₑ. A heavier mass is only rough, and the interpolation's noise can make it far too light.", "These masses can depend strongly on the U, and with the same U two codes differed by a quarter in one of our tests. Real carriers in such a crystal may hop as small polarons, which are left out.", "Coordinates of k are in the reciprocal axes of the conventional cell.", "The remaining notes are on the crystal's structure and ground state.", "In our tests on five chlorides and bromides, the gap in r²SCAN with a U was up to 1.5 eV too narrow. We have tested no fluoride, whose gap may be several eV too narrow.", "r²SCAN+U can choose the wrong magnetic order, or give one to a crystal that really has none.", "A U can give moments to a compound with one d electron that really has none, as it does the metal SrVO₃, and VO₂, whose ions really pair.", "With a U, an order of the d orbitals can distort a crystal far more than it really does."], "caution": "Some of these results are doubtful; see the notes after them.", "structure": {"cell": {"a": 6.371, "b": 6.472, "c": 9.158}, "sites": [["Cs", "4i", 0, 0, 0.2513], ["K", "2b", 0, 0.5, 0.5], ["Ti", "2d", 0.5, 0, 0.5], ["F", "4j", 0.5, 0, 0.2803], ["F", "8n", 0.2142, 0.2798, 0]], "relaxed_in": "r²SCAN+U (U = 1.4 eV on Ti)", "starting_structure": "a measured one from the Crystallography Open Database"}, "values": {"electron_mass_mₑ": 21, "electron_masses_by_direction_mₑ": {"along a": 14, "along b": 17, "along c": "over 50"}, "electron_density_of_states_mass_mₑ": 9.6, "effective_density_of_conduction_states_at_300_K_per_cm3": 7.5e+20, "conduction_bottom_at": "zone-boundary point k = (0, 0, 1)", "distance_to_the_next_conduction_band_of_its_spin_eV": 0.0, "distance_to_the_conduction_bottom_of_the_other_spin_eV": 0.64, "hole_mass_mₑ": "over 50", "hole_masses_by_direction_mₑ": {"along c": "over 50", "along a": "over 50", "along b": "over 50"}, "hole_density_of_states_mass_mₑ": 14, "effective_density_of_valence_states_at_300_K_per_cm3": 1.4e+21, "valence_top_at": "zone-boundary point k = (0, 0, 1)", "distance_to_the_next_valence_band_of_its_spin_eV": "over 3", "distance_to_the_valence_top_of_the_other_spin_eV": "over 3"}, "ground_state": {"method": "r²SCAN+U", "program": "dft", "energy_above_hull_meV_per_atom": 0, "magnetic_order": "ferromagnetic", "kind_of_order_is_decided_in_this_method": false}, "notes_on_the_results": {"notes": ["Electrons, whose edge lies at the zone-boundary point k = (0, 0, 1): 13.7 mₑ along a, 17.3 along b and 67 along c, with a harmonic mean of 20.6. Their density-of-states mass, that of one band with both spins which would hold as many carriers as all their valleys do, is 9.62 mₑ. At the edge's own wavevector, the next band of its spin lies 0.14 eV higher. Among the states within 0.1 eV of the edge, that vertical distance falls to zero. The other spin's edge lies about 0.64 eV higher.", "Holes, whose edge lies at the zone-boundary point k = (0, 0, 1): 53 mₑ along c, 85 along a and 93 along b, with a harmonic mean of 73. Their density-of-states mass, that of one band with both spins which would hold as many carriers as all their valleys do, is 14.3 mₑ. At the edge's own wavevector, the next band of its spin lies 4.80 eV lower. Among the states within 0.1 eV of the edge, that vertical distance falls to about 4.61 eV. The other spin's edge lies about 4.63 eV lower.", "The remaining notes are on the crystal's structure and ground state.", "The crystal's relaxation began in space group Fm-3m with 10 atoms in the primitive cell, and didn't keep that symmetry.", "The magnetic order is undecided, since the lowest states are too close to rank with confidence."], "on_the_method": {"known_error": "We have no test on magnets or on bands as narrow as its electrons' and holes', whose masses depend strongly on the functional and the U, and whose real carriers often hop as small polarons."}}, "run_times": {"this_property": ["r²SCAN+U single point with band energies, 4 runs (10 atoms, 192 k-points, spin-polarised): from 12 s (bands at 58 k-points) to 23 s (bands at 320 k-points) on 16 vCPUs (AMD EPYC), summing to 70 s.", "BoltzTraP2, band interpolation and Boltzmann transport (10 atoms, 3 bands, 106 irreducible k-points): 4 s on 4 vCPUs (AMD EPYC).", "Together these used 19 vCPU-minutes."]}}